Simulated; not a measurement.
{"material": "amorphous SiO₂/largely crystalline HfO₂ with an oxide layer of 75% Ce and 25% Eu", "family": "dipole layers between amorphous silica and largely crystalline hafnia", "design": {"dopant": "Eu", "codopant": "Ce", "share": 75}, "added_cations_1e14_per_cm2": {"Ce": 5.44, "Eu": 1.81}, "method": "Learned potentials made this structure. NEP89 quenched the two films, and PET-MAD relaxed them, and then, with every mass set to 25 u, melted the middle of the stack at 5000 K, held it at 3200 K for 4.5 ps, cooled it to 1400 K in 9 ps and then to 100 K, and relaxed it. r²SCAN in VASP at 420 eV (PAW, Γ point, dipole correction) then relaxed it for up to 12 steps, towards 0.12 eV/Å. Atoms tagged 0 stayed where the potentials put them, and those tagged 2 moved as one body. A threshold shift is the vacuum step of a blank, which is the same stack with a layer of HfO₂, less this stack's. The learned potential is poor for open 4f shells, so it melted Y in place of Eu, and only the DFT relaxation tells the two apart. There Eu is trivalent, with its 4f electrons held in the core, so their levels are left out of the gap. Our DFT code has no PAW file of Eu, Gd or Yb with 4f in the core, so VASP calculated these cells. The undoped ones are our DFT code's.", "check_against_measurements": "This method missed its check: for six elements, differences between mean shifts were 0.32 V off, where 0.25 was allowed and predicting no change gives 0.44. That supports a large change's direction, and not its size. The other quantities are unchecked. No measured shift was compared for Ce. No measured shift was compared for Eu.", "limits": "There is no silicon channel, gate metal or fixed charge, and the layer was put at the interface by hand. The potentials have no explicit long-range electrostatics. PET-MAD's energies favour large dipoles more than r²SCAN's do, so it probably exaggerates differences between layers. The slab's free faces can set its gap. The melt's height is fixed by an assumed volume for each oxide, which the added thickness mostly repeats.", "note": "This is one small glass. Its step scatters from glass to glass by 0.6 to 1.2 V, depending on the layer, so only the mean of many is a prediction. A state's shares are of its weight inside VASP's PAW spheres, and another division would give other shares.", "zero_of_the_shifts": "The blank only adds HfO₂ to HfO₂, which should shift nothing, yet its vacuum step lies 0.26 ± 0.05 V from that of the stack with no layer, for an unknown cause. So the zero of these shifts is unsure by about that much, and those from the blank were mostly more negative than the measured ones.", "threshold_shift_of_all_cells_V": {"mean": -0.483, "standard_error": 0.062, "cells": 123, "mean_from_the_stack_with_no_layer": -0.203}, "r2SCAN": {"vacuum_step_hafnia_less_silica_eV": 0.698, "slab_gap_eV": 0.572, "highest_filled_state_shares": {"O": 0.95, "Si": 0.0, "Hf": 0.05, "Ce": 0.01, "Eu": 0.0}, "lowest_empty_state_shares": {"O": 0.01, "Si": 0.0, "Hf": 0.0, "Ce": 0.99, "Eu": 0.0}, "threshold_shift_V": -1.752, "largest_force_left_eV_per_angstrom": 0.458, "dopants": {"Ce": {"effective_coordination_number": 4.38, "oxygen_bond_angstrom": 2.167, "share_of_its_oxygens_on_Si": 0.15, "share_of_its_oxygens_on_Hf": 0.62}, "Eu": {"effective_coordination_number": 6.24, "oxygen_bond_angstrom": 2.372, "share_of_its_oxygens_on_Si": 0.17, "share_of_its_oxygens_on_Hf": 0.58}}, "Si_O_Si_bridges": 45, "oxygens_on_one_Si": 6, "O_O_bonds": 0}, "structure_from_the_learned_potentials": {"cell_angstrom": [10.5, 10.5, 30.0], "elements": "O Si O O O Si Si Si Si O O Si O O Si O O Si O O O Si O O O O O Si Si Si O O O O O Si O Si O Si O O O Si Si O O O Si Si O O Si O Si O O O O O O Si O O Si O O O O O O Si Hf O O Hf O Hf O Hf O O Hf O Hf O O O O O Hf Hf Hf O O Hf O O O Hf O Hf O Hf O O O O Hf Hf Hf Hf O Hf O O O Hf O O O O O Hf O Hf O O O O Hf O O O O Hf O O O O O Hf O O O O Ce O O O O O O Ce Eu O O Eu O Ce O Ce O O Ce O Ce", "tags": "00010110100001111010110111100011010001011100000110011110100001100101011122221121112222111111222122112222111122111222211221212211111221112122221111111111111111111111111", "positions_angstrom": [[9.705, 2.914, 5.496], [5.353, 4.503, 6.907], [2.316, 9.972, 6.021], [6.179, 3.545, 10.789], [0.91, 6.389, 7.837], [9.261, 6.263, 12.184], [6.635, 9.577, 11.233], [0.956, 6.766, 6.238], [1.652, 7.095, 11.836], [6.154, 0.969, 8.103], [7.594, 1.298, 5.934], [10.492, 2.656, 8.647], [0.578, 3.699, 7.551], [7.509, 8.602, 10.299], [4.92, 2.561, 11.297], [1.521, 7.258, 10.232], [1.809, 10.177, 10.565], [9.18, 1.547, 6.273], [5.494, 10.089, 10.225], [6.654, 5.392, 6.528], [1.091, 3.79, 11.931], [1.564, 9.999, 12.157], [1.204, 1.643, 9.024], [10.421, 10.062, 12.445], [9.095, 7.306, 15.779], [5.516, 1.822, 12.589], [9.081, 4.596, 12.269], [7.882, 5.614, 7.533], [3.874, 9.891, 6.558], [2.011, 6.292, 9.022], [0.295, 6.57, 12.501], [6.405, 6.174, 10.257], [5.508, 2.968, 6.39], [2.767, 5.91, 12.123], [10.183, 0.298, 5.923], [0.75, 9.684, 6.486], [4.953, 0.424, 5.855], [7.699, 7.118, 9.812], [9.308, 1.839, 7.871], [2.449, 4.463, 11.346], [9.797, 0.284, 10.09], [3.679, 3.53, 11.666], [0.666, 5.363, 5.414], [6.073, 1.426, 6.537], [3.725, 6.947, 6.72], [9.153, 5.271, 6.689], [5.13, 4.514, 8.528], [2.233, 4.85, 9.772], [10.055, 3.455, 11.564], [10.303, 4.247, 6.23], [4.221, 5.457, 6.262], [9.927, 3.402, 9.963], [0.785, 0.133, 9.417], [7.767, 0.142, 11.775], [6.311, 4.648, 9.631], [3.804, 10.355, 8.122], [9.461, 2.051, 12.159], [2.442, 7.147, 5.784], [4.506, 8.368, 6.483], [0.769, 9.697, 8.12], [0.193, 8.203, 6.021], [8.081, 7.881, 14.664], [5.913, 8.893, 12.5], [7.91, 7.113, 8.184], [4.909, 0.551, 9.071], [2.144, 8.479, 12.459], [7.689, 4.542, 8.754], [4.384, 1.799, 9.958], [3.37, 6.848, 8.316], [2.311, 0.415, 13.189], [8.989, 6.556, 10.616], [9.34, 0.469, 11.636], [0.967, 6.514, 24.147], [0.958, 2.512, 22.579], [0.967, 5.037, 22.763], [4.465, 1.26, 24.159], [4.596, 3.565, 18.909], [9.744, 10.11, 19.061], [2.716, 5.363, 24.579], [0.959, 2.209, 20.432], [4.706, 8.665, 18.831], [9.738, 8.909, 20.908], [6.214, 3.923, 23.053], [6.217, 0.112, 24.586], [0.963, 1.257, 24.159], [7.963, 10.29, 22.765], [0.842, 3.533, 18.937], [2.721, 3.613, 20.886], [0.966, 0.807, 18.833], [2.707, 6.41, 20.667], [6.212, 4.918, 19.179], [4.502, 2.231, 20.418], [7.965, 6.513, 24.15], [4.461, 7.761, 22.572], [0.965, 10.292, 22.758], [9.698, 4.871, 19.222], [2.714, 2.554, 24.534], [7.96, 2.513, 22.574], [9.627, 1.104, 20.503], [8.018, 0.294, 16.484], [6.217, 7.803, 24.527], [7.964, 1.262, 24.158], [4.466, 10.288, 22.77], [2.715, 3.922, 23.058], [9.688, 3.609, 20.931], [8.031, 4.337, 15.096], [3.988, 0.544, 15.413], [2.726, 8.872, 17.038], [6.214, 9.175, 23.055], [9.714, 9.178, 23.044], [6.237, 10.114, 19.099], [7.988, 5.734, 16.571], [2.703, 6.043, 16.972], [4.465, 6.508, 24.154], [2.708, 7.806, 24.524], [9.707, 2.558, 24.535], [7.96, 7.763, 22.565], [0.925, 7.47, 20.502], [7.92, 0.919, 18.455], [9.716, 5.368, 24.577], [4.464, 5.037, 22.764], [4.518, 6.162, 18.937], [9.715, 7.808, 24.514], [4.482, 7.478, 20.511], [4.461, 2.509, 22.574], [2.713, 9.174, 23.05], [7.991, 6.194, 18.745], [0.728, 8.635, 18.826], [9.651, 6.343, 20.71], [6.197, 8.924, 20.899], [7.977, 7.53, 20.442], [9.716, 0.114, 24.575], [6.215, 5.362, 24.578], [2.742, 1.147, 20.64], [2.728, 8.884, 20.856], [7.961, 2.29, 20.406], [2.71, 0.111, 24.578], [6.27, 6.36, 20.672], [7.964, 5.04, 22.762], [0.967, 7.762, 22.561], [6.212, 2.554, 24.528], [9.713, 3.925, 23.058], [6.222, 3.628, 20.92], [4.543, 0.813, 18.819], [6.7, 7.107, 15.122], [6.311, 1.096, 20.554], [7.168, 3.276, 13.689], [8.335, 7.151, 13.155], [5.737, 4.959, 13.385], [7.94, 3.67, 18.927], [1.095, 8.125, 15.008], [7.916, 9.475, 14.659], [4.264, 8.254, 14.733], [5.145, 6.87, 13.37], [4.514, 7.282, 16.982], [6.316, 9.878, 16.85], [7.2, 1.542, 15.051], [0.725, 7.108, 16.935], [6.096, 5.429, 17.142], [5.564, 10.403, 14.499], [9.777, 10.11, 16.954], [2.708, 4.861, 18.931], [9.811, 5.21, 17.169], [7.984, 8.913, 18.973], [2.177, 9.708, 15.188], [0.866, 6.116, 18.957], [2.747, 10.12, 18.976]]}, "structure_after_r2SCAN": {"cell_angstrom": [10.5, 10.5, 30.0], "elements": "O Si O O O Si Si Si Si O O Si O O Si O O Si O O O Si O O O O O Si Si Si O O O O O Si O Si O Si O O O Si Si O O O Si Si O O Si O Si O O O O O O Si O O Si O O O O O O Si Hf O O Hf O Hf O Hf O O Hf O Hf O O O O O Hf Hf Hf O O Hf O O O Hf O Hf O Hf O O O O Hf Hf Hf Hf O Hf O O O Hf O O O O O Hf O Hf O O O O Hf O O O O Hf O O O O O Hf O O O O Ce O O O O O O Ce Eu O O Eu O Ce O Ce O O Ce O Ce", "tags": "00010110100001111010110111100011010001011100000110011110100001100101011122221121112222111111222122112222111122111222211221212211111221112122221111111111111111111111111", "positions_angstrom": [[9.705, 2.914, 5.496], [5.353, 4.503, 6.907], [2.316, 9.972, 6.021], [6.192, 3.505, 10.77], [0.91, 6.389, 7.837], [9.26, 6.165, 12.123], [6.604, 9.575, 11.235], [0.956, 6.766, 6.238], [1.642, 7.079, 11.833], [6.154, 0.969, 8.103], [7.594, 1.298, 5.934], [10.492, 2.656, 8.647], [0.578, 3.699, 7.551], [7.505, 8.576, 10.343], [4.914, 2.553, 11.279], [1.513, 7.249, 10.224], [1.737, 10.242, 10.684], [9.18, 1.547, 6.273], [5.475, 10.055, 10.197], [6.654, 5.392, 6.528], [1.106, 3.722, 11.91], [1.42, 9.907, 12.279], [1.204, 1.643, 9.024], [10.244, 9.834, 12.337], [9.21, 7.033, 15.57], [5.45, 1.767, 12.56], [9.083, 4.518, 12.22], [7.882, 5.614, 7.533], [3.874, 9.891, 6.558], [2.011, 6.292, 9.022], [0.276, 6.541, 12.484], [6.41, 6.158, 10.26], [5.508, 2.968, 6.39], [2.742, 5.878, 12.112], [10.183, 0.298, 5.923], [0.75, 9.684, 6.486], [4.953, 0.424, 5.855], [7.715, 7.111, 9.814], [9.308, 1.839, 7.871], [2.437, 4.439, 11.326], [9.749, 0.281, 10.018], [3.703, 3.556, 11.627], [0.666, 5.363, 5.414], [6.073, 1.426, 6.537], [3.725, 6.947, 6.72], [9.153, 5.271, 6.689], [5.13, 4.514, 8.528], [2.224, 4.84, 9.751], [10.066, 3.386, 11.559], [10.303, 4.247, 6.23], [4.221, 5.457, 6.262], [9.921, 3.389, 9.955], [0.785, 0.128, 9.449], [7.701, 0.194, 11.712], [6.317, 4.628, 9.635], [3.804, 10.355, 8.122], [9.525, 1.959, 12.136], [2.442, 7.147, 5.784], [4.506, 8.368, 6.483], [0.769, 9.697, 8.12], [0.193, 8.203, 6.021], [8.121, 7.7, 14.582], [5.893, 8.911, 12.506], [7.91, 7.113, 8.184], [4.909, 0.551, 9.071], [2.158, 8.447, 12.425], [7.689, 4.542, 8.754], [4.371, 1.8, 9.935], [3.37, 6.848, 8.316], [1.916, 0.378, 13.422], [9.012, 6.5, 10.557], [9.292, 0.402, 11.574], [1.286, 6.203, 23.892], [1.277, 2.2, 22.324], [1.285, 4.726, 22.509], [4.783, 0.949, 23.905], [4.91, 3.275, 18.685], [10.009, 9.866, 18.858], [3.035, 5.052, 24.325], [1.263, 1.927, 20.192], [4.974, 8.397, 18.662], [10.035, 8.638, 20.644], [6.533, 3.612, 22.798], [6.535, -0.2, 24.331], [1.282, 0.946, 23.904], [8.281, 9.979, 22.51], [1.146, 3.251, 18.7], [3.027, 3.312, 20.633], [1.247, 0.528, 18.549], [3.006, 6.113, 20.386], [6.509, 4.612, 18.956], [4.803, 1.949, 20.202], [8.284, 6.202, 23.895], [4.78, 7.449, 22.317], [1.283, 9.981, 22.503], [10.031, 4.588, 18.994], [3.032, 2.242, 24.279], [8.279, 2.202, 22.319], [9.925, 0.833, 20.258], [8.133, 0.095, 16.303], [6.536, 7.492, 24.272], [8.283, 0.95, 23.903], [4.784, 9.977, 22.516], [3.033, 3.61, 22.803], [9.997, 3.325, 20.675], [8.231, 4.085, 14.903], [3.883, 0.523, 15.396], [2.913, 8.725, 16.798], [6.533, 8.864, 22.8], [10.032, 8.866, 22.789], [6.507, 9.85, 18.976], [8.313, 5.421, 16.426], [3.03, 5.794, 16.67], [4.784, 6.196, 23.9], [3.027, 7.495, 24.27], [10.026, 2.246, 24.281], [8.279, 7.452, 22.31], [1.219, 7.192, 20.246], [8.126, 0.641, 18.273], [10.034, 5.057, 24.323], [4.783, 4.726, 22.51], [4.846, 5.862, 18.706], [10.034, 7.497, 24.26], [4.796, 7.153, 20.287], [4.78, 2.198, 22.32], [3.032, 8.863, 22.795], [8.313, 5.915, 18.504], [0.944, 8.375, 18.552], [9.962, 6.068, 20.466], [6.524, 8.618, 20.663], [8.293, 7.246, 20.194], [10.035, -0.198, 24.32], [6.534, 5.05, 24.323], [3.02, 0.863, 20.409], [3.007, 8.568, 20.629], [8.254, 2.03, 20.186], [3.029, -0.2, 24.324], [6.599, 6.075, 20.42], [8.283, 4.729, 22.507], [1.286, 7.451, 22.306], [6.53, 2.243, 24.274], [10.032, 3.614, 22.804], [6.544, 3.34, 20.668], [4.864, 0.538, 18.666], [6.69, 7.044, 15.033], [6.621, 0.816, 20.399], [7.097, 3.063, 13.698], [8.242, 7.0, 13.046], [5.826, 4.826, 13.326], [8.26, 3.403, 18.682], [1.008, 8.425, 14.902], [8.065, 9.302, 14.595], [4.342, 7.988, 14.528], [5.226, 6.76, 13.201], [4.836, 7.063, 16.778], [6.409, 9.658, 16.674], [7.16, 1.34, 15.024], [1.087, 6.865, 16.647], [6.423, 5.052, 16.92], [5.396, 10.14, 14.652], [10.008, 10.102, 16.675], [3.011, 4.568, 18.705], [10.127, 4.876, 16.918], [8.273, 8.654, 18.7], [1.663, 10.112, 15.585], [1.16, 5.851, 18.698], [3.051, 9.808, 18.809]]}, "run_times": ["melt and quench of 2 cells with the learned potential PET-MAD, 64 runs (167 atoms): 2,068 to 5,262 s each on 4 vCPUs (AMD EPYC, Intel Xeon).", "r²SCAN relaxation in VASP, 128 runs (167 atoms): 1,281 to 13,931 s each on 16 vCPUs (AMD EPYC, Intel Xeon).", "HSE06 single point in VASP, 4 runs (167 atoms): 1,666 to 3,541 s each on 16 vCPUs (AMD EPYC, Intel Xeon)."]}